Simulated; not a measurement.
{"fragment": "SiF3N(CH3)2", "formula": "SiC2H6NF3", "face": "δ-Ni₂Si(100)", "about": "Part of a network of reactions for the thermal atomic layer deposition of Ni2Si on itself. The slab was cut from the crystal at rev-vdW-DF2's lattice (a = 5.016, b = 3.715, c = 7.040 Å), and is 6.9 Å thick, with its lowest 44% of atoms held and Ni outermost. In rev-vdW-DF2 it had the lowest surface energy, by only 1 to 3%, of 57 endings of 9 low-index faces that aren't polar, each in its smallest cell, at chemical potentials midway between those of the film's equilibria with its two neighbouring solids. In rev-vdW-DF2's tests of this slab with Cl, CO and an adatom, a finer k-mesh than the energies' moved an energy of adsorption by up to 0.007 eV (0.5%), a wider cell (where the site was the same) by 0.009 eV (0.7%), and more held layers by 0.07 eV (5.0%), where the percentages are of those energies' mean size. The film is taken to be this form of the crystal, though it may grow in another, or be amorphous.", "method": "Plane-wave PAW DFT. rev-vdW-DF2 made the structures and vibrations, from starts that learned potentials proposed, and r²SCAN+rVV10, optB88-vdW and RPBE are single points on those structures. optB88-vdW is close kin to rev-vdW-DF2, so their agreement shows little, and RPBE has no dispersion, so it binds large fragments too weakly. A star marks what is adsorbed. Each fragment is alone in its cell on a clean face, where a film that grows is crowded and rough. Energies are electronic, with no zero-point energy unless they say so. The slab is Ni48Si24, with its lowest 32 atoms held, in a cell of 1.05 nm² by 25 Å, with a dipole correction. Its k-mesh is 2×2 shifted for structures and 3×3 for energies, which are extrapolated from a Gaussian smearing of 0.2 eV. Each energy had a search for lower electronic states. rev-vdW-DF2's also tested for a magnet, and the other methods have spin only where it found one. Free molecules and solids were relaxed in rev-vdW-DF2 too, in cells and meshes of their own, and each method has one cutoff for them and the slab. Atoms count as bonded within 1.22 times the sum of their covalent radii plus 0.1 Å, and hollows of different stacking aren't told apart. Wavenumbers are with the slab held still, so by the reduced mass the stretch of a bond to one of its atoms is too low, by up to about half where that atom is much the lighter.", "search": "The learned potential PET-MAD relaxed 112 starts, which were made by bringing the free molecule down onto the face, so a form that lies behind a barrier isn't among them. It then tried 96 changes to the lowest. Another learned potential relaxed 144 more starts. DFT relaxed 5 of the proposed structures.", "known_errors": ["Against 9 binding energies of H, O and small molecules on Ru, Rh and Ir, derived from measurements, the mean absolute error was 0.33 eV (29% of the mean size) in rev-vdW-DF2, 0.49 (43%) in r²SCAN+rVV10, 0.33 (29%) in optB88-vdW and 0.29 (25%) in RPBE. In rev-vdW-DF2, all of them were too strong. RPBE's error is mostly that of NH₃ and two alkanes, which it binds too weakly or not at all. In rev-vdW-DF2, 7 differences between them of over 0.2 eV (0.61 on average) were 25% off, and 100% had the right sign. So rev-vdW-DF2 missed our pass mark (0.2 eV and 25%, with differences under 50% off and 85% right in sign). Trends between faces are barely tested. No measured case had a halogen, a precursor or a large ligand, or was on Mo or a compound.", "A random 75 early fragments were searched again, about three times as hard and from another seed. In rev-vdW-DF2 that found a state over 0.1 eV lower (3% of a mean formation energy) in 6 of them, by at most 0.8 eV. The larger ones among them had had about 50 to 65 starts on PET-MAD, where later ones have 112."], "adsorption_energy_eV": {"reaction": "SiF3N(CH3)2(g) → SiF3N(CH3)2*", "rev-vdW-DF2": -1.1, "r²SCAN+rVV10": -1.36, "optB88-vdW": -1.18, "RPBE": -0.02, "range": "1.34 eV, 146% of their mean size (0.26 eV without RPBE)", "signs": "too near zero to tell"}, "formation_energy_eV": {"reaction": "2 CH4(g) + NH3(g) + SiH4(g) + 3 HF(g) → SiF3N(CH3)2* + 6 H2(g)", "rev-vdW-DF2": -3.67, "r²SCAN+rVV10": -4.01, "optB88-vdW": -3.96, "RPBE": -1.67, "range": "2.34 eV, 70% of their mean size (0.34 eV without RPBE)", "signs": "agree"}, "desorption": {"about": "Whole, by detailed balance with an ideal gas, assuming that every collision sticks with no barrier, on 15 sites a nm². It may react sooner. The adsorbate's atoms vibrate harmonically on a rigid slab, with imaginary modes and those under 50 cm⁻¹ raised to that, which understates the entropy of what is loosely bound.", "°C": [200, 300, 400], "rev-vdW-DF2_zero_point_change_on_adsorbing_eV": 0.04, "free_energy_of_adsorption_at_10_Pa_eV": {"rev-vdW-DF2": [0.28, 0.56, 0.83], "r²SCAN+rVV10": [0.03, 0.3, 0.57], "optB88-vdW": [0.2, 0.48, 0.75]}, "log10_rate_constant_per_s": {"rev-vdW-DF2": [6.9, 8.7, 10.0], "r²SCAN+rVV10": [4.1, 6.5, 8.1], "optB88-vdW": [6.0, 8.0, 9.4], "range": [2.8, 2.2, 1.9]}, "unbound_at_this_structure_or_too_weakly_bound_for_a_rate_in": ["RPBE"]}, "in_rev-vdW-DF2": {"bonded": "N to 1 Ni", "bonds_to_the_slab_Å": {"N5–Ni(s)": [2.08]}, "own_bonds_Å": {"C1–N5": 1.5, "N5–C6": 1.5, "N5–Si10": 1.75, "Si10–F11": 1.59, "Si10–F12": 1.59, "Si10–F13": 1.58}, "bader_charge_e": 0.02, "bader_charges_e": {"C1": 0.27, "N5": -1.4, "C6": 0.27, "Si10": 3.24, "F11": -0.86, "F12": -0.84, "F13": -0.85}, "work_function_eV": {"clean": 4.95, "with_it": 4.25}, "d_band_centre_of_the_bonded_atoms_when_clean_eV": -1.33, "largest_move_of_a_slab_atom_Å": 0.11, "wavenumbers_cm-1": "29 33 50 72 78 149 165 196 217 254 265 281 284 309 376 399 461 659 824 900 918 960 992 1083 1095 1146 1221 1388 1413 1421 1427 1440 1448 2889 2918 2958 3003 3026 3037", "poses_and_their_eV_above_it_on_the_structures_mesh": [["N to 1 Ni", 0.0], ["N to 1 Ni", 0.06]], "structure_Å": "C1 0.00 0.00 2.71; H2 -0.08 0.07 3.81; H3 -0.32 0.95 2.26; H4 1.04 -0.18 2.41; N5 -0.88 -1.09 2.18; C6 -2.29 -0.82 2.58; H7 -2.38 -0.72 3.67; H8 -2.62 0.11 2.09; H9 -2.95 -1.63 2.22; Si10 -0.37 -2.65 2.78; F11 1.16 -2.95 2.47; F12 -0.47 -2.63 4.37; F13 -1.30 -3.83 2.29; Ni(s) -0.72 -1.20 0.11"}, "run_times": ["a search for a fragment's poses with the learned potential PET-MAD (85 atoms): 1,075 s on 16 vCPUs (Intel Xeon).", "relaxations with a learned potential, and not DFT (85 atoms): 33 s on one shared H100.", "rev-vdW-DF2 relaxation of a slab, 6 runs (72 to 85 atoms): 23 to 639 s each on 16 vCPUs (AMD EPYC, Intel Xeon).", "rev-vdW-DF2 single point on a slab, with a search for lower electronic states, 3 runs (72 to 85 atoms): 17 to 273 s each on 16 vCPUs (AMD EPYC).", "r²SCAN+rVV10 single point on a slab, with a search for lower electronic states, 2 runs (72 to 85 atoms): 100 to 167 s each on 16 vCPUs (AMD EPYC).", "optB88-vdW single point on a slab, with a search for lower electronic states, 2 runs (72 to 85 atoms): 37 to 61 s each on 16 vCPUs (AMD EPYC).", "RPBE single point on a slab, with a search for lower electronic states, 2 runs (72 to 85 atoms): 30 to 61 s each on 16 vCPUs (AMD EPYC).", "rev-vdW-DF2 force constants of an adsorbate by finite differences in the DFT code, 3 runs (85 atoms): 282 to 929 s each on 16 vCPUs (AMD EPYC)."]}